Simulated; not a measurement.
{"formula": "Ba6Tl5", "space_group": "Immm", "property": "magnetic ground state among collinear orders", "method": {"name": "r²SCAN", "program": "dft", "known_error": "On metals with no moment on V to Ni or in an f shell in our tests, it told rightly whether a magnet has a net moment or is an antiferromagnet in 4 of 7, gave moments to 7 of 18 that have no magnetic order, and made weak magnets' moments several times too large. Its competing phases and elements may have used any of our builds. Put on one zero, their energies agreed within 0.13 meV per atom in nine of ten, but about one magnetic run in fifty ended in another state."}, "notes": ["The moments are spins alone, and a site's is that within a sphere whose radius is about 0.4 of its atom's shortest bond.", "A label such as Tl1 counts that element's sites, in the structure's order.", "The values with spin–orbit coupling rest on a further run, with no atom moved and the spins started along c. All the others leave it out."], "caution": "Some of these results are doubtful; see the notes after them.", "structure": {"cell": {"a": 6.004, "b": 8.587, "c": 18.007}, "sites": [["Ba", "4g", 0, 0.2465, 0], ["Ba", "8l", 0, 0.2493, 0.3357], ["Tl", "2b", 0, 0.5, 0.5], ["Tl", "4i", 0, 0, 0.1704], ["Tl", "4j", 0.5, 0, 0.329]], "relaxed_in": "r²SCAN", "starting_structure": "a calculated one from the Alexandria database"}, "values": {"magnetic_order": "ferrimagnetic", "kind_of_order_is_decided_in_this_method": true, "net_moment_μB_per_formula_unit": 1.06, "magnetisation_T": 0.027, "site_moments_μB": {"Tl1": 0.39, "Tl2": -0.35, "Tl3": 0.4}, "spin_polarisation_at_fermi_level_percent": -79, "with_spin_orbit": {"sizes_of_spin_moments_μB": {"Tl": 0.34}, "net_spin_moment_μB_per_formula_unit": 1.06}, "without_it_on_the_same_k_points": {"sizes_of_spin_moments_μB": {"Tl": 0.37}, "net_spin_moment_μB_per_formula_unit": 1.13}, "list_of_orders": [{"order": "the ground state's order (spins opposed in all of the Tl2–Tl3 pairs at 4.14 Å and none of the Tl3–Tl3 pairs at 5.96 Å)", "energy_meV_per_magnetic_atom": 0}, {"order": "spins opposed in half of the Tl3–Tl3 pairs at 5.96 Å (0.2 μB on only 3/5 of the Tl)", "energy_meV_per_magnetic_atom": 33}, {"order": "no moments", "energy_meV_per_magnetic_atom": 36}]}, "ground_state": {"method": "r²SCAN", "program": "dft", "energy_above_hull_meV_per_atom": 13}, "notes_on_the_results": {"notes": ["By their coarse meshes of k-points, the list's energies can be several meV off.", "The polarisation is averaged over about 0.1 eV, and is negative since it favours the minority spin.", "Spins are opposed in all of the Tl2–Tl3 pairs at 4.14 Å and in all of the Tl1–Tl2 pairs at 4.29 Å. DFT often gives a metal weak moments that the real one lacks, so this one's may not be real.", "This is the lowest state found from 27 collinear starts. The list's distances and energies, per Tl, are from rougher runs with fewer k-points, on the structure relaxed from parallel spins. Some spins of a parallel start turned over by themselves, so there is no relaxed parallel state to compare with.", "Spin–orbit coupling takes the ground state's density of states at the Fermi level from 0.43 to 0.54 per eV per atom."]}}